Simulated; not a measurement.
{"formula": "Ni5Pd2Pt5", "space_group": "C2/m", "property": "magnetocrystalline anisotropy and orbital moments", "method": {"name": "r²SCAN with spin–orbit coupling, in the projected form, by second variation, summed by tetrahedra, without the spins' canting", "program": "dft", "known_error": "On 20 ferromagnetic metals in our tests, given their measured structures and orders, it had the measured easy direction for 16 and the anisotropy constant within a factor of two for 10, but another order can reverse its sign. r²SCAN has no unique form for spins that can tilt. On 60 random magnets with small cells, in the DFT code but with smearing, older PAW data and coarser k-meshes, the spin–orbit part in its multicollinear form, which we trust less, differed from the projected form's by a median of 21%, and had the other sign for 6."}, "notes": ["The anisotropy field is 2K/M, the magnetic hardness is √(K/μ₀M²), and the bound on the energy product is for a coercivity as large as that field.", "With so heavy an element, second variation can be a third off a self-consistent result.", "The anisotropy is for 0 K, and includes the dipolar energy. We haven't tested the orbital moments against measurements.", "An element's sites are numbered as they come in the structure.", "The remaining notes are on the crystal's structure and ground state.", "r²SCAN can give a metal moments that are too large, or that the real one lacks, and can choose the wrong order."], "structure": {"cell": {"a": 11.541, "b": 3.671, "c": 8.549, "beta": 116.61}, "sites": [["Ni", "2a", 0, 0, 0], ["Ni", "4i", 0.0808, 0, 0.745], ["Ni", "4i", 0.1688, 0, 0.4999], ["Pd", "4i", 0.3393, 0, 0.0049], ["Pt", "2d", 0, 0.5, 0.5], ["Pt", "4i", 0.2557, 0, 0.2594], ["Pt", "4i", 0.4168, 0, 0.7451]], "relaxed_in": "r²SCAN", "starting_structure": "a calculated one from the Alexandria database"}, "values": {"anisotropy_constant_MJ_per_m3": 2.26, "anisotropy_energy_meV_per_magnetic_atom": 0.46, "easy_axis": "[0.70 0 1]", "hard_axis": "b", "direction_is_clear_of_the_k_point_error": true, "anisotropy_field_T": 11, "magnetic_hardness_parameter": 3.21, "bound_on_the_energy_product_kJ_per_m3": 55, "spin_magnetisation_T": 0.52, "orbital_moments_μB": {"spins along [0.70 0 1]": {"Ni1": 0.079, "Ni2": 0.015, "Pd": 0.011, "Pt1": 0.139, "Pt2": 0.138, "Pt3": 0.101}, "spins along [−0.85 0 1]": {"Ni1": 0.021, "Ni2": 0.028, "Pd": 0.013, "Pt1": 0.131, "Pt2": 0.11, "Pt3": 0.137}}}, "ground_state": {"method": "r²SCAN", "program": "dft", "energy_above_hull_meV_per_atom": 41, "magnetic_order": "ferromagnetic"}, "notes_on_the_results": {"notes": ["Spin–orbit coupling is added to the collinear state by second variation. In r²SCAN the spin moments within atomic spheres are Ni1 1.01, Ni2 1.01, Ni3 1.01, Pd 0.32, Pt1 0.44, Pt2 0.40, Pt3 0.41 μB. The magnetic atoms are taken to be those of Ni1, Ni2 and Ni3.", "The easiest direction is [0.70 0 1]. Spins along [−0.85 0 1] cost 0.46 meV per magnetic atom more, and along b, the hardest, 0.58. The barrier between the first two is K = 2.26 MJ/m³, to within about 0.12 from the k-points and how they are summed.", "In meV per magnetic atom, the energy along [−0.85 0 1] less that along [0.70 0 1] is made of +0.44 from spin–orbit coupling in second variation with smearing, +0.02 from removing the smearing and +0.00 from the dipolar fields between the atoms (without a sample's shape). Half the change in each element's spin–orbit energy is Ni +0.04, Pd +0.03, Pt +0.16. That splits what two elements cause together equally between them, and would add up to the first part if second order were exact. Here the shares add up to +0.23, which is far from it, so they are at best a rough guide to which element causes the anisotropy.", "Orbital moments are means over a site's atoms, projected on orthogonalised (Löwdin) atomic orbitals, in second variation, and positive where parallel to the atom's spin.", "The dipolar part is summed over the spin density of the run without spin–orbit coupling. It leaves out each atom's field on itself, taking an atom to be all the points that lie nearest to it.", "In its projected form, r²SCAN sees the spin density only along the direction that is being tested, so a tilt of the spins away from that direction has no exchange field. Symmetry lets the spins cant when they lie along some of these directions. The projected form leaves out the energy of that canting, which can exceed the whole anisotropy, and reverse its sign.", "By the DFT code's own check, the state without spin–orbit coupling may be unstable. No lower one was sought, and it could have another anisotropy.", "The finest k-mesh has 7,776 points. The directions' energies are summed on it by tetrahedra, which have no smearing but converge more slowly with the k-mesh. The density, the spin and orbital moments and the elements' shares have a Gaussian smearing of 0.1 eV. The PAW data and the cutoff, of 627 eV, are the defaults of the DFT code."]}, "run_times": {"this_property": ["r²SCAN single point (12 atoms, 288 k-points, spin-polarised): 62 s on 8 vCPUs (Intel Xeon).", "NumPy and SciPy, dipolar sum over the spin density: 8 s on 8 vCPUs (Intel Xeon).", "r²SCAN single point with force-theorem magnetic anisotropy, continued from the converged state, 2 runs (12 atoms, 288 k-points, spin-polarised): 11 min (2,304-point k-mesh for the non-self-consistent bands) and 28 min (7,776-point k-mesh for the non-self-consistent bands) on 8 vCPUs (Intel Xeon).", "Together these used 5.2 vCPU-hours."]}}